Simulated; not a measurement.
{"series": "AlBr2I* → AlBr2* + I*, on the clean faces of conductors", "what_changes": "the face", "about": "These values are gathered from the members' own records, and the series may have further members that aren't given here. A pair of members is compared in the methods that have both. The methods disagree on it if two put it in opposite orders, each by more than any stated margin, and it's otherwise too close to tell if one is within that margin. Signs are counted likewise. A percentage is null where the mean size is within the margin. Agreement between methods doesn't show that they're right.", "quantities": [{"quantity": "the reaction's energy, in eV", "methods_and_checks": ["Plane-wave PAW DFT. rev-vdW-DF2 made the structures and vibrations, from starts that learned potentials proposed, and r²SCAN+rVV10, optB88-vdW and RPBE are single points on those structures. optB88-vdW is close kin to rev-vdW-DF2, so their agreement shows little, and RPBE has no dispersion, so it binds large fragments too weakly. A star marks what is adsorbed. Each fragment is alone in its cell on a clean face, where a film that grows is crowded and rough. Energies are electronic, with no zero-point energy unless they say so. Against 9 binding energies of H, O and small molecules on Ru, Rh and Ir, derived from measurements, the mean absolute error was 0.33 eV (29% of the mean size) in rev-vdW-DF2, 0.49 (43%) in r²SCAN+rVV10, 0.33 (29%) in optB88-vdW and 0.29 (25%) in RPBE. In rev-vdW-DF2, all of them were too strong. RPBE's error is mostly that of NH₃ and two alkanes, which it binds too weakly or not at all. In rev-vdW-DF2, 7 differences between them of over 0.2 eV (0.61 on average) were 25% off, and 100% had the right sign. So rev-vdW-DF2 missed our pass mark (0.2 eV and 25%, with differences under 50% off and 85% right in sign). Trends between faces are barely tested. No measured case had a halogen, a precursor or a large ligand, or was on Mo or a compound. In all 26 whole reactions that were checked against tabulated enthalpies (of metal halides, carbonyls and RuO₄), all four methods put the way from the gaseous precursor to the film too far uphill, by a mean 1.6 to 1.9 eV a molecule (47% to 57% of the mean size). Their spread doesn't show this error, and how it's shared among the steps is unknown."], "members": [{"member": "Al₃Sc(111)", "rev-vdW-DF2": -0.15, "r²SCAN+rVV10": -0.17, "optB88-vdW": -0.13, "RPBE": -0.19}, {"member": "Al₃Ta(110)", "rev-vdW-DF2": 0.3, "r²SCAN+rVV10": 0.33, "optB88-vdW": 0.28, "RPBE": 0.17}, {"member": "Al₃Ti(110)", "rev-vdW-DF2": 0.0, "r²SCAN+rVV10": -0.02, "optB88-vdW": 0.01, "RPBE": -0.09}, {"member": "D0₂₃-ZrAl₃(110)", "rev-vdW-DF2": -0.15, "r²SCAN+rVV10": -0.14, "optB88-vdW": -0.15, "RPBE": -0.26}, {"member": "γ-TiAl(110)", "rev-vdW-DF2": -0.02, "r²SCAN+rVV10": -0.01, "optB88-vdW": -0.02, "RPBE": -0.09}], "agreement": {"margin": 0.05, "all methods but RPBE": {"on_each_member's_sign": {"agree": 3, "disagree": 0, "too_close_to_tell": 2}, "on_each_pair's_order": {"agree": 8, "disagree": 0, "too_close_to_tell": 2}}, "all methods": {"on_each_member's_sign": {"agree": 3, "disagree": 0, "too_close_to_tell": 2}, "on_each_pair's_order": {"agree": 8, "disagree": 0, "too_close_to_tell": 2}}, "r²SCAN+rVV10 against rev-vdW-DF2": {"on_each_member's_sign": {"agree": 3, "disagree": 0, "too_close_to_tell": 2}, "on_each_pair's_order": {"agree": 8, "disagree": 0, "too_close_to_tell": 2}, "mean_difference": 0.002, "mean_absolute_difference_as_percent_of_the_mean_size": 14.5, "mean_absolute_difference_in_changes_between_members_as_percent_of_their_mean_size": 12.4}, "optB88-vdW against rev-vdW-DF2": {"on_each_member's_sign": {"agree": 3, "disagree": 0, "too_close_to_tell": 2}, "on_each_pair's_order": {"agree": 8, "disagree": 0, "too_close_to_tell": 2}, "mean_difference": 0.002, "mean_absolute_difference_as_percent_of_the_mean_size": 8.1, "mean_absolute_difference_in_changes_between_members_as_percent_of_their_mean_size": 8.6}, "RPBE against rev-vdW-DF2": {"on_each_member's_sign": {"agree": 3, "disagree": 0, "too_close_to_tell": 2}, "on_each_pair's_order": {"agree": 8, "disagree": 0, "too_close_to_tell": 2}, "mean_difference": -0.088, "mean_absolute_difference_as_percent_of_the_mean_size": 71.0, "mean_absolute_difference_in_changes_between_members_as_percent_of_their_mean_size": 21.0}}}, {"quantity": "the barrier, as the rise from the reactants to the highest of them, the top and the products, in eV", "methods_and_checks": ["Plane-wave PAW DFT. rev-vdW-DF2 made the structures and vibrations, from starts that learned potentials proposed, and r²SCAN+rVV10, optB88-vdW and RPBE are single points on those structures. optB88-vdW is close kin to rev-vdW-DF2, so their agreement shows little, and RPBE has no dispersion, so it binds large fragments too weakly. A star marks what is adsorbed. Each fragment is alone in its cell on a clean face, where a film that grows is crowded and rough. Energies are electronic, with no zero-point energy unless they say so. Against 15 barriers of small molecules on Ru, Rh, Ir and NiAl, derived from measurements (three are those of functionals that match molecular beams, one of them RPBE), the mean absolute error was 0.41 eV (46% of the mean size) in rev-vdW-DF2, 0.50 (55%) in r²SCAN+rVV10, 0.35 (39%) in optB88-vdW and 0.16 (18%) in RPBE. On average rev-vdW-DF2 put the 7 from the gas 0.56 eV (77%) too low, the 5 splittings on the surface 0.29 eV (31%) too low and the 3 recombinations 0.28 eV (22%) too high. In rev-vdW-DF2, 29 differences between them of over 0.2 eV (0.87 on average) were 58% off, and 86% had the right sign. So rev-vdW-DF2 missed our pass mark (0.2 eV and 25%, with differences under 50% off and 85% right in sign). RPBE met it. Trends between faces are barely tested. No measured case had a halogen, a precursor or a large ligand, or was on Mo or a silicide. In all 26 whole reactions that were checked against tabulated enthalpies (of metal halides, carbonyls and RuO₄), all four methods put the way from the gaseous precursor to the film too far uphill, by a mean 1.6 to 1.9 eV a molecule (47% to 57% of the mean size). Their spread doesn't show this error, and how it's shared among the steps is unknown."], "members": [{"member": "Al₃Sc(111)", "note": "On a rigid slab the saddle has no imaginary mode, so its lowest one is left out of the rates.", "rev-vdW-DF2": 0.1, "r²SCAN+rVV10": 0.12, "optB88-vdW": 0.11, "RPBE": 0.13}, {"member": "Al₃Ta(110)", "rev-vdW-DF2": 0.37, "r²SCAN+rVV10": 0.42, "optB88-vdW": 0.33, "RPBE": 0.28}, {"member": "Al₃Ti(110)", "note": "In DFT a rough band between a minimum of the reactants and one of the products showed no saddle above both, so the top is the highest minimum on it.", "rev-vdW-DF2": 0.03, "r²SCAN+rVV10": 0.04, "optB88-vdW": 0.05, "RPBE": 0.04}, {"member": "D0₂₃-ZrAl₃(110)", "note": "The saddle's mode hardly changes the reacting Al–I distance, so it's mainly another motion, such as a turn, a slide or an approach to the slab.", "rev-vdW-DF2": 0.04, "r²SCAN+rVV10": 0.06, "optB88-vdW": 0.04, "RPBE": 0.03}, {"member": "γ-TiAl(110)", "note": "The saddle's mode hardly changes the reacting Al–I distance, so it's mainly another motion, such as a turn, a slide or an approach to the slab.", "rev-vdW-DF2": 0.06, "r²SCAN+rVV10": 0.08, "optB88-vdW": 0.06, "RPBE": 0.06}], "agreement": {"margin": 0.05, "all methods but RPBE": {"on_each_member's_sign": {"agree": 3, "disagree": 0, "too_close_to_tell": 2}, "on_each_pair's_order": {"agree": 6, "disagree": 0, "too_close_to_tell": 4}}, "all methods": {"on_each_member's_sign": {"agree": 3, "disagree": 0, "too_close_to_tell": 2}, "on_each_pair's_order": {"agree": 6, "disagree": 0, "too_close_to_tell": 4}}, "r²SCAN+rVV10 against rev-vdW-DF2": {"on_each_member's_sign": {"agree": 3, "disagree": 0, "too_close_to_tell": 2}, "on_each_pair's_order": {"agree": 6, "disagree": 0, "too_close_to_tell": 4}, "mean_difference": 0.024, "mean_absolute_difference_as_percent_of_the_mean_size": 20.0, "mean_absolute_difference_in_changes_between_members_as_percent_of_their_mean_size": 10.8}, "optB88-vdW against rev-vdW-DF2": {"on_each_member's_sign": {"agree": 3, "disagree": 0, "too_close_to_tell": 2}, "on_each_pair's_order": {"agree": 6, "disagree": 0, "too_close_to_tell": 4}, "mean_difference": -0.002, "mean_absolute_difference_as_percent_of_the_mean_size": 11.7, "mean_absolute_difference_in_changes_between_members_as_percent_of_their_mean_size": 17.6}, "RPBE against rev-vdW-DF2": {"on_each_member's_sign": {"agree": 3, "disagree": 0, "too_close_to_tell": 2}, "on_each_pair's_order": {"agree": 6, "disagree": 0, "too_close_to_tell": 4}, "mean_difference": -0.012, "mean_absolute_difference_as_percent_of_the_mean_size": 23.3, "mean_absolute_difference_in_changes_between_members_as_percent_of_their_mean_size": 35.1}}}]}